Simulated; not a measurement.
{"formula": "La2Ni2Pd5In", "space_group": "P4/mbm", "property": "plasma frequency and Fermi velocity", "method": {"name": "r²SCAN", "program": "The DFT code and BoltzTraP2 26.3.1", "known_error": "In our tests on 28 metals, its plasma frequencies missed the measured ones by 13% in the median and were mostly too high, most of all in the magnets Fe and FeSn, at 1.7 and 2.6 times the measured."}, "notes": ["BoltzTraP2 interpolated the bands from 1024 irreducible k-points. The sums over the Fermi surface are at 300 K, without spin–orbit coupling. The plasma frequency is Drude's, unscreened. All electrons are taken to have one mean free path λ, which isn't calculated. Correlations that make electrons heavier are left out."], "structure": {"cell": {"a": 9.381, "c": 4.043}, "sites": [["La", "4g", 0.1717, 0.6717, 0], ["Ni", "4g", 0.3731, 0.8731, 0], ["Pd", "2c", 0, 0.5, 0.5], ["Pd", "8j", 0.0701, 0.2081, 0.5], ["In", "2a", 0, 0, 0]], "relaxed_in": "r²SCAN", "starting_structure": "a calculated one from the Alexandria database"}, "values": {"plasma_frequency_eV": 2.41, "rms_fermi_velocity_1e5_m_per_s": 3.04, "resistivity_times_mean_free_path_1e-16_ohm_m2": 29.7, "lowest_plasma_frequency_eV": 1.82, "highest_plasma_frequency_eV": 3.29, "resistivity_times_mean_free_path_along_best_axis_1e-16_ohm_m2": 17.1, "resistivity_times_mean_free_path_along_worst_axis_1e-16_ohm_m2": 46.9}, "ground_state": {"method": "r²SCAN", "program": "dft", "energy_above_hull_meV_per_atom": 23, "magnetic_order": "none"}, "notes_on_the_results": {"notes": ["The plasma frequency is 1.82 eV in the ab plane and 3.29 along c, with a root mean square of 2.41. On their own k-mesh, these sums have 0.43 states per eV and atom at the Fermi level.", "The resistivity times λ is 46.9 × 10⁻¹⁶ Ω m² in the ab plane and 17.1 along c, with a harmonic mean of 29.7."]}, "run_times": {"this_property": ["r²SCAN single point with band energies, 10 runs (20 atoms, 126 k-points): from 23 s (bands at 72 k-points) to 2.1 min (bands at 320 k-points) on 16 vCPUs (Intel Xeon), summing to 15 min.", "BoltzTraP2, band interpolation and Boltzmann transport, 5 runs (20 atoms, 10 bands): from 2 s (170 irreducible k-points) to 10 s (1,024 irreducible k-points) on 4 vCPUs (AMD EPYC), summing to 24 s.", "Together these used 4.1 vCPU-hours."]}}